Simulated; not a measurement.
{"formula": "Tl3Cr2HfS6", "space_group": "C2/m", "property": "orbital make-up of the electronic states", "method": {"name": "r²SCAN, with Löwdin's projections of the states", "program": "our DFT code", "known_error": "In our tests on 61 crystals, our DFT code and VASP agreed within 0.05 eV on a centre and 1 point on a share nine times in ten, but another choice of orbitals often changes a share by 10 to 60% of itself, and typically moves a centre by 0.1 eV, or by 0.3 for an early metal's d and 0.7 for a metal's p."}, "notes": ["Our DFT code projects the states on free atoms' orbitals, made orthogonal by Löwdin's method, and our own script averages over energy, so counts and shares are approximate.", "A shell's centre is the mean energy of the middle 80% of its filled states, over all its element's atoms, and its marks are the means around their 10% and 90% points. Its count includes its share of the bonds, so a formally empty shell has one too.", "Energies are from the Fermi level, and states are counted down to −17 eV. A shell may have gaps between its marks, so its centre is a mean and needn't be a level. Weight in a distant band can pull a mark far out, and the centre too.", "Densities of states are of both spins, and are converged to about 5%, except beside narrow peaks and in dips. Those at the Fermi level are averaged over about 0.1 eV, so beside a steep edge they take in its tail.", "The rest of the states lies in shells that aren't named, such as most elements' outer s, or in no orbital, as between the atoms. Most metals' empty p shells aren't projected on, so their neighbours' counts and shares take in part of that weight.", "These states are calculated without spin–orbit coupling, which would split Hf 5d and Tl 6p.", "The remaining notes are on the crystal's structure and ground state.", "A non-collinear magnetic order, of which none was calculated, may be lower.", "Without a U, r²SCAN can turn an insulating sulfide or selenide with moments into a metal, as r²SCAN did GaV₄S₈ in our tests, though most such metals had no gap in HSE06 either.", "r²SCAN can give a metal moments that are too large, or that the real one lacks, and can choose the wrong order."], "caution": "The crystal's structure or ground state is in some doubt; see the notes after the results.", "structure": {"cell": {"a": 6.157, "b": 10.679, "c": 8.324, "beta": 105.32}, "sites": [["Tl", "2a", 0, 0, 0], ["Tl", "4g", 0, 0.3329, 0], ["Cr", "4h", 0, 0.1665, 0.5], ["Hf", "2d", 0, 0.5, 0.5], ["S", "4i", 0.2142, 0, 0.6707], ["S", "8j", 0.2342, 0.3267, 0.6708]], "relaxed_in": "r²SCAN", "starting_structure": "a calculated one from the Alexandria database"}, "values": {"filled_shells": {"Tl 6s": {"electrons_per_atom": 1.7, "centre_eV": -5.8, "lower_mark_eV": -7.9, "upper_mark_eV": -3.0}, "Tl 6p": {"electrons_per_atom": 1.1, "centre_eV": null, "lower_mark_eV": null, "upper_mark_eV": -0.2}, "Cr 3d": {"electrons_per_atom": 4.7, "centre_eV": -2.93, "lower_mark_eV": -5.9, "upper_mark_eV": -1.5}, "Hf 5d": {"electrons_per_atom": 2.6, "centre_eV": null, "lower_mark_eV": null, "upper_mark_eV": -2.5}, "S 3p": {"electrons_per_atom": 4.7, "centre_eV": -3.62, "lower_mark_eV": -5.6, "upper_mark_eV": -1.8}}, "states_at_the_fermi_level_per_eV_per_atom": 0.19, "mean_states_per_eV_per_atom_in_ranges_from_the_fermi_level": {"−1.5 to 0 eV": 0.19, "−0.3 to 0 eV": 0.19, "0 to 0.3 eV": 0.22, "0 to 1.5 eV": 0.43}, "shares_at_the_fermi_level_percent": {"Tl 6p": 66, "Cr 3d": 10, "S 3p": 9, "Tl 6s": 4, "Hf 5d": 2, "the rest": 9}, "states_at_the_fermi_level_per_eV_per_atom_of_its_element": {"Tl 6s": 0.029, "Tl 6p": 0.5, "Cr 3d": 0.12, "Hf 5d": 0.046, "S 3p": 0.033}}, "ground_state": {"method": "r²SCAN", "program": "our DFT code", "energy_above_hull_meV_per_atom": 12, "magnetic_order": "ferromagnetic", "kind_of_order_is_decided_in_this_method": false}, "notes_on_the_results": {"notes": ["Part of Tl 6p lies far down, among the s bands, which pull its lower mark down to −12.6 eV, and can pull its centre too, which comes out at −4.95 eV, so neither is given as a value.", "Part of Hf 5d lies far down, among the s bands, which pull its lower mark down to −13.1 eV, and can pull its centre too, which comes out at −5.05 eV, so neither is given as a value.", "Within 1.5 eV of the Fermi level the density of states, per eV and atom and averaged over about 0.1 eV, is highest (0.86) at +1.45 eV. Within 1.5 eV of the Fermi level it is lowest (0.003) at −0.80 eV.", "The remaining notes are on the crystal's structure and ground state.", "The magnetic order is undecided, since the lowest states are too close to rank with confidence."]}, "run_times": {"this_property": ["Our DFT code, r²SCAN single point with density of states (12 atoms, 245 k-points, 1,352-point k-mesh for the density of states, spin-polarised): 2.4 min on 16 vCPUs (Intel Xeon)."]}}